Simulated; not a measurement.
{"formula": "Rh2PdSb", "space_group": "I4/mmm", "property": "optical response and colour of a metal", "method": {"name": "r²SCAN", "program": "dft", "known_error": "In our tests on 21 metals, its reflectance near 633 nm missed the measured one by 4 percentage points in the median, but by 19 to 28 in copper, TiN and AuAl₂, and in an earlier test by 38 in VN."}, "notes": ["The spectrum is that of independent particles, without local fields or spin–orbit coupling. The free electrons' damping isn't calculated, but taken as 0.1 eV. The transitions between bands are smeared by 0.1 eV, and their lifetimes, which would smooth peaks and dips, are left out.", "A reflectance is a flat surface's at normal incidence, and the colour is that of its mirror reflection in daylight. They and ε are means over polarisations. The film is free-standing and has that mean ε, and the sunlight is AM1.5G. The sphere is far smaller than the wavelength, and a value for a range is a mean over photon energy.", "The lowest plasmon is taken as the first energy at which ε₁ rises through zero with an ε₂ under 2, or under 5 if that zero is sharp. The strongest peak of energy loss can lie far higher. Over 8 eV ε₁ often grazes zero, so the plasmon can be many eV wide, and another zero could have counted. Its energy hasn't been tested against measurement."], "values": {"unscreened_plasma_energy_of_free_electrons_eV": 5.22, "least_unscreened_plasma_energy_over_polarisations_eV": 4.62, "polarisation_of_plasmon_and_onset": "along c", "lowest_plasmon_eV": 20.68, "interband_onset_eV": null, "reflectance_percent": {"450 nm": 57, "550 nm": 58, "633 nm": 62, "650 nm": 62}, "permittivity_at_633_nm": {"ε1": -7.1, "ε2": 21}, "interband_ε2": {"0.5 eV": 42, "0.75 eV": 35, "1 eV": 34, "1.25 eV": 36, "1.5 eV": 32, "2 eV": 20, "3 eV": 11, "5 eV": 8.5}, "plasmonic_quality_−ε1/ε2_at_633_nm": 0.34, "colour_CIELAB": {"L*": 81, "a*": 2, "b*": 3, "C*": 3}, "sunlight_absorbed_by_an_opaque_piece_percent": 37, "daylight_through_a_10_nm_film_percent": 24, "width_of_hyperbolic_range_eV": 0.0, "absorption_of_a_small_sphere_in_water_um2_per_um3": {"400 to 700 nm": 17, "700 to 1350 nm": 4.3}, "mean_interband_ε2_from_800_to_2500_nm": 36}, "structure": {"cell": {"a": 4.16, "c": 7.135}, "sites": [["Rh", "4d", 0, 0.5, 0.25], ["Pd", "2a", 0, 0, 0], ["Sb", "2b", 0, 0, 0.5]], "relaxed_in": "r²SCAN", "starting_structure": "a calculated one from the Alexandria database"}, "ground_state": {"method": "r²SCAN", "program": "dft", "energy_above_hull_meV_per_atom": 64, "magnetic_order": "none"}, "notes_on_the_results": {"notes": ["The free electrons' plasma energy is 5.22 eV (4.6 across c and 6.2 along c). The plasmon is given for light polarised along c, where the crystal conducts best. That polarisation's ε₁ first rises through zero at 3.65 eV, but with an ε₂ of 7.3 that is too damped to count as a plasmon. The lowest zero that is sharp, or has little loss, is the plasmon at 20.68 eV.", "For light polarised along c, the ε₂ of the transitions between bands is already over 1 at 0.3 eV, the lowest energy that is looked at, so no onset is given. A clear window, in which it stays under 1 just above the plasmon, is looked for only where the plasmon lies under 5 eV.", "At 633 nm, depending on the polarisation, it reflects 59% across c and 67% along c, a contrast of 8 points.", "The absorption of a small sphere of it in water has no strong, clear peak between 0.5 and 5 eV, but rises to 49 μm² per μm³ by 5 eV. The sphere's plasmon needs ε₁ near −3.5 and a small ε₂.", "From 5.58 eV to 6.37 eV, ε₁ is negative for one polarisation and positive for another, and that is the widest of several such stretches. But to count as hyperbolic it has to be larger in size than ε₂ in both, and no such range is 0.05 eV wide. Within that stretch it comes nearest at 6.06 eV, where ε is 0.84 + 6.4i across c and −0.84 + 6.4i along c."]}, "run_times": {"this_property": ["r²SCAN single point with independent-particle optics (4 atoms, 972 k-points, 486-point k-mesh for the optics, 70 bands, k·p interpolation between the k-points): 35 s on 4 vCPUs (AMD EPYC)."]}}